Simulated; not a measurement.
{"formula": "BeN6O14", "space_group": "Fdd2", "property": "Bader charges", "method": {"name": "r²SCAN+rVV10, with Bader's analysis of the density", "program": "our DFT code", "known_error": "In our tests on over 100 crystals, our DFT code's and VASP's mean charges of an element differed by 0.01 e in the median, and by about 0.3 e at most, in perchlorates, where our DFT code's match a calculation with all the electrons."}, "notes": ["Sites are numbered by element in the order of the structure's list, and are given only where an element's atoms differ by 0.05 e or more.", "A Bader charge is not an oxidation state: in a salt it's usually smaller, and in an alloy it also counts how the atoms share the space.", "Our own script averages the atoms' charges, and gives any maximum of the density on a bond between two like atoms of a non-metal or metalloid to those atoms."], "caution": "The crystal's structure or ground state is in some doubt; see the notes after the results.", "values": {"mean_charges_e": {"Be": 1.76, "N": 0.92, "O": -0.52}, "charges_of_unlike_sites_e": {"O1": -0.51, "O2": -0.69, "O3": -0.32, "O4": -0.47, "O5": -0.77, "O6": -0.46, "O7": -0.43}, "mean_basin_volumes_Å3": {"Be": 1.4, "N": 6.9, "O": 14.0}}, "structure": {"cell": {"a": 13.255, "b": 23.803, "c": 6.054}, "sites": [["Be", "8a", 0, 0, -0.0058], ["N", "16b", 0.0111, 0.1787, 0.6482], ["N", "16b", 0.1006, 0.4414, 0.2096], ["N", "16b", 0.0979, 0.0569, 0.274], ["O", "16b", 0.0138, 0.0724, 0.334], ["O", "16b", 0.0315, 0.4429, 0.3557], ["O", "16b", 0.0424, 0.1761, 0.483], ["O", "16b", 0.0729, 0.3247, 0.5986], ["O", "16b", 0.1031, 0.0182, 0.1189], ["O", "16b", 0.1119, 0.2351, 0.8873], ["O", "16b", 0.1227, 0.1443, 0.8923]], "relaxed_in": "r²SCAN+rVV10", "starting_structure": "a calculated one from the Open Quantum Materials Database"}, "ground_state": {"method": "r²SCAN+rVV10", "program": "our DFT code", "energy_above_hull_meV_per_atom": 31, "magnetic_order": "none"}, "notes_on_the_results": {"notes": ["The remaining notes are on the crystal's structure and ground state.", "In our tests on crystals of molecules, so narrow a gap in r²SCAN+rVV10 was typically 25 to 40% narrower than HSE06's, which may itself be too narrow."]}, "run_times": {"this_property": ["Our DFT code, r²SCAN+rVV10 single point with Bader charges (42 atoms, 96 k-points): 58 s on 16 vCPUs (Intel Xeon)."]}}